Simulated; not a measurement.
{"series": "Dopants on 25% of the Ga sites of InGaZnO₄ (3.1×10²¹ cm⁻³)", "what_changes": "the dopant", "about": "These values are gathered from the members' own records, and the series may have further members that aren't given here. A pair of members is compared in the methods that have both. The methods disagree on it if two put it in opposite orders, each by more than any stated margin, and it's otherwise too close to tell if one is within that margin. Signs are counted likewise. A percentage is null where the mean size is within the margin. Agreement between methods doesn't show that they're right.", "quantities": [{"quantity": "free electrons for each dopant, with holes negative", "methods_and_checks": ["Plane-wave PAW calculations in VASP 6.6.1 (our patched build) of ordered supercells with the undoped lattice, on r²SCAN's structures (with rVV10 in a layered host), with no spin–orbit coupling. Our own script unfolds their bands onto the host's."]}, {"quantity": "the gap between the cell's own filled and empty bands, at the undoped lattice, in eV", "methods_and_checks": ["Plane-wave PAW calculations in VASP 6.6.1 (our patched build) of ordered supercells with the undoped lattice, on r²SCAN's structures (with rVV10 in a layered host), with no spin–orbit coupling. Our own script unfolds their bands onto the host's. It's over the k-points that were run, and counts the dopant's own bands. It's negative where they overlap, and isn't given where the carriers are clearly free or a band is partly filled. "], "agreement": {"margin": 0.01, "all methods": {"on_each_pair's_order": {"agree": 19, "disagree": 1, "too_close_to_tell": 1}}, "r²SCAN against HSE06": {"on_each_pair's_order": {"agree": 20, "disagree": 0, "too_close_to_tell": 1}, "mean_difference": -1.17, "mean_absolute_difference_as_percent_of_the_mean_size": 38.8}, "TASK against HSE06": {"on_each_pair's_order": {"agree": 19, "disagree": 1, "too_close_to_tell": 1}, "mean_difference": -0.287, "mean_absolute_difference_as_percent_of_the_mean_size": 10.1}, "LAK against HSE06": {"on_each_pair's_order": {"agree": 20, "disagree": 0, "too_close_to_tell": 1}, "mean_difference": -0.952, "mean_absolute_difference_as_percent_of_the_mean_size": 31.6}}}, {"quantity": "the change in the gap between the host's band edges, at the undoped lattice, in eV", "methods_and_checks": ["Plane-wave PAW calculations in VASP 6.6.1 (our patched build) of ordered supercells with the undoped lattice, on r²SCAN's structures (with rVV10 in a layered host), with no spin–orbit coupling. Our own script unfolds their bands onto the host's. None of these functionals has the carriers' dynamical screening, which narrows a real doped crystal's gap, and only the hybrid has part of their exchange. The gap's narrowing by carriers missed our check: for Si in β-Ga₂O₃ and Zn in GaAs, HSE06 gave only about 12% of that inferred from measurements, and the meta-GGAs about 5%. For 11 isovalent dopants in tetrahedral hosts and In₂O₃, HSE06's change of gap, with the lattice free, always had the measured sign, and a median error of 0.02 eV, or 18% (15 to 34% in the meta-GGAs). It missed our check on the differences between one host's dopants. The array's shape matters. For 147 dopants in two shapes of cell, scaled to one concentration, r²SCAN's change of gap differed by a median of 0.012 eV (28% of it), and for one in ten by over 0.04 eV, or more than its own size. The edges are the host's own, at 0.33 of the way from Γ to Z and at Γ, and each is the mean of any states that the dopant splits, at one k-point of the cell. Its own states, a split-off one or another valley may lie further into the gap."], "agreement": {"margin": 0.01, "all methods": {"on_each_pair's_order": {"agree": 99, "disagree": 13, "too_close_to_tell": 6}}, "LAK against TASK": {"on_each_pair's_order": {"agree": 91, "disagree": 9, "too_close_to_tell": 5}, "mean_difference": 0.0775, "mean_absolute_difference_as_percent_of_the_mean_size": 36.4}, "HSE06 against TASK": {"on_each_pair's_order": {"agree": 84, "disagree": 4, "too_close_to_tell": 3}, "mean_difference": -0.0764, "mean_absolute_difference_as_percent_of_the_mean_size": 44.8}, "r²SCAN against TASK": {"on_each_pair's_order": {"agree": 79, "disagree": 7, "too_close_to_tell": 5}, "mean_difference": 0.0661, "mean_absolute_difference_as_percent_of_the_mean_size": 29.6}}}, {"quantity": "the change in the gap once the lattice is free, in eV", "methods_and_checks": ["Plane-wave PAW calculations in VASP 6.6.1 (our patched build) of ordered supercells with the undoped lattice, on r²SCAN's structures (with rVV10 in a layered host), with no spin–orbit coupling. Our own script unfolds their bands onto the host's. None of these functionals has the carriers' dynamical screening, which narrows a real doped crystal's gap, and only the hybrid has part of their exchange. The gap's narrowing by carriers missed our check: for Si in β-Ga₂O₃ and Zn in GaAs, HSE06 gave only about 12% of that inferred from measurements, and the meta-GGAs about 5%. For 11 isovalent dopants in tetrahedral hosts and In₂O₃, HSE06's change of gap, with the lattice free, always had the measured sign, and a median error of 0.02 eV, or 18% (15 to 34% in the meta-GGAs). It missed our check on the differences between one host's dopants. The array's shape matters. For 147 dopants in two shapes of cell, scaled to one concentration, r²SCAN's change of gap differed by a median of 0.012 eV (28% of it), and for one in ten by over 0.04 eV, or more than its own size. The edges are the host's own, at 0.33 of the way from Γ to Z and at Γ, and each is the mean of any states that the dopant splits, at one k-point of the cell. Its own states, a split-off one or another valley may lie further into the gap. To that is added the undoped host's change of gap, in r²SCAN, under the strain that would free the doped cell."], "agreement": {"margin": 0.01, "all methods": {"on_each_pair's_order": {"agree": 104, "disagree": 8, "too_close_to_tell": 6}}, "LAK against TASK": {"on_each_pair's_order": {"agree": 93, "disagree": 6, "too_close_to_tell": 6}, "mean_difference": 0.0773, "mean_absolute_difference_as_percent_of_the_mean_size": 38.4}, "HSE06 against TASK": {"on_each_pair's_order": {"agree": 87, "disagree": 2, "too_close_to_tell": 2}, "mean_difference": -0.0766, "mean_absolute_difference_as_percent_of_the_mean_size": 47.2}, "r²SCAN against TASK": {"on_each_pair's_order": {"agree": 81, "disagree": 3, "too_close_to_tell": 7}, "mean_difference": 0.066, "mean_absolute_difference_as_percent_of_the_mean_size": 32.6}}}, {"quantity": "the lattice's mean linear strain over the dopants' density, in Å³"}, {"quantity": "the scattering potential for electrons, in eV Å³", "methods_and_checks": ["Plane-wave PAW calculations in VASP 6.6.1 (our patched build) of ordered supercells with the undoped lattice, on r²SCAN's structures (with rVV10 in a layered host), with no spin–orbit coupling. Our own script unfolds their bands onto the host's. The array folds host states near the conduction edge onto each other, and the dopant's self-consistent potential mixes them. The scattering potential is the root-mean-square matrix element between those that first become nearly level, about 2.69 eV from the edge and 1.12 Å⁻¹ apart, times the cell's volume. Where a second band is nearly level at the same wavevector, the mean includes the element with it too, which may be zero by symmetry. In the Born approximation the rate of scattering between them goes as its square. It isn't a mobility, and says nothing of scattering between other states. It's left out where the dopant mixes them strongly with further levels. It hasn't been checked against measurements."], "agreement": {"margin": 10.0, "all methods": {"on_each_pair's_order": {"agree": 36, "disagree": 0, "too_close_to_tell": 18}}, "r²SCAN against HSE06": {"on_each_pair's_order": {"agree": 31, "disagree": 0, "too_close_to_tell": 14}, "mean_difference": -3.8, "mean_absolute_difference_as_percent_of_the_mean_size": 6.5}, "LAK against HSE06": {"on_each_pair's_order": {"agree": 28, "disagree": 0, "too_close_to_tell": 8}, "mean_difference": -4.0, "mean_absolute_difference_as_percent_of_the_mean_size": 7.2}, "TASK against HSE06": {"on_each_pair's_order": {"agree": 18, "disagree": 0, "too_close_to_tell": 10}, "mean_difference": 2.12, "mean_absolute_difference_as_percent_of_the_mean_size": 6.2}}}, {"quantity": "the Fermi level's depth into the conduction band, in eV", "methods_and_checks": ["Plane-wave PAW calculations in VASP 6.6.1 (our patched build) of ordered supercells with the undoped lattice, on r²SCAN's structures (with rVV10 in a layered host), with no spin–orbit coupling. Our own script unfolds their bands onto the host's. The rise of the absorption edge, or of the Fermi level over the valence edge, missed our check: for 10 donors in oxides and GaN, HSE06's was always above the measured one, by a median of 0.24 eV, or 82%, and the meta-GGAs' by 0.23 to 0.29 eV. It had the right order in 39 of the 41 pairs of one lab's samples that differ by over 0.05 eV. Between two shapes of cell, for 120 donors and acceptors in r²SCAN, the dopant's effect on the Fermi level differed by a median of 0.006 eV (2% of its depth), and for one in ten by over 0.04 eV (9%). Its effect on the mass differed by under 4% of the mass for nine in ten."], "agreement": {"margin": 0.03, "all methods": {"on_each_pair's_order": {"agree": 27, "disagree": 0, "too_close_to_tell": 5}}, "LAK against TASK": {"on_each_pair's_order": {"agree": 16, "disagree": 0, "too_close_to_tell": 5}, "mean_difference": 0.0669, "mean_absolute_difference_as_percent_of_the_mean_size": 4.3}, "HSE06 against TASK": {"on_each_pair's_order": {"agree": 12, "disagree": 0, "too_close_to_tell": 3}, "mean_difference": 0.163, "mean_absolute_difference_as_percent_of_the_mean_size": 9.8}, "r²SCAN against TASK": {"on_each_pair's_order": {"agree": 11, "disagree": 0, "too_close_to_tell": 4}, "mean_difference": 0.111, "mean_absolute_difference_as_percent_of_the_mean_size": 6.5}}}, {"quantity": "the electrons' optical mass, in free electron masses", "methods_and_checks": ["Plane-wave PAW calculations in VASP 6.6.1 (our patched build) of ordered supercells with the undoped lattice, on r²SCAN's structures (with rVV10 in a layered host), with no spin–orbit coupling. Our own script unfolds their bands onto the host's. The masses missed our check against measured plasma energies: for 10 pairs of host and dopant, HSE06's median error was 32%, and the meta-GGAs' 19 to 34%. In HSE06, Mo in In₂O₃ got no mass, and counts as a miss. P in Ge was within 1%, Sn in In₂O₃ about 10% too light, C in GaAs 45% too heavy, and Nb in SrTiO₃ 65% too light. Two labs' masses for Al in ZnO themselves differ by a factor of 1.8. Between two shapes of cell, for 120 donors and acceptors in r²SCAN, the dopant's effect on the Fermi level differed by a median of 0.006 eV (2% of its depth), and for one in ten by over 0.04 eV (9%). Its effect on the mass differed by under 4% of the mass for nine in ten."], "agreement": {"margin": 0.05, "all methods": {"on_each_pair's_order": {"agree": 0, "disagree": 0, "too_close_to_tell": 10}}, "LAK against HSE06": {"on_each_pair's_order": {"agree": 0, "disagree": 0, "too_close_to_tell": 10}, "mean_difference": 0.0366, "mean_absolute_difference_as_percent_of_the_mean_size": 6.0}, "r²SCAN against HSE06": {"on_each_pair's_order": {"agree": 0, "disagree": 0, "too_close_to_tell": 10}, "mean_difference": 0.0482, "mean_absolute_difference_as_percent_of_the_mean_size": 7.9}, "TASK against HSE06": {"on_each_pair's_order": {"agree": 0, "disagree": 0, "too_close_to_tell": 10}, "mean_difference": 0.0432, "mean_absolute_difference_as_percent_of_the_mean_size": 7.0}}}, {"quantity": "the electrons' optical mass over that of the undoped host's rigid bands with as many, less one, in %", "methods_and_checks": ["Plane-wave PAW calculations in VASP 6.6.1 (our patched build) of ordered supercells with the undoped lattice, on r²SCAN's structures (with rVV10 in a layered host), with no spin–orbit coupling. Our own script unfolds their bands onto the host's. Between two shapes of cell, for 120 donors and acceptors in r²SCAN, the dopant's effect on the Fermi level differed by a median of 0.006 eV (2% of its depth), and for one in ten by over 0.04 eV (9%). Its effect on the mass differed by under 4% of the mass for nine in ten."], "agreement": {"margin": 8.0, "all methods": {"on_each_pair's_order": {"agree": 0, "disagree": 0, "too_close_to_tell": 10}}, "LAK against HSE06": {"on_each_pair's_order": {"agree": 0, "disagree": 0, "too_close_to_tell": 10}, "mean_difference": 4.6, "mean_absolute_difference_as_percent_of_the_mean_size": null}, "r²SCAN against HSE06": {"on_each_pair's_order": {"agree": 0, "disagree": 0, "too_close_to_tell": 10}, "mean_difference": 4.4, "mean_absolute_difference_as_percent_of_the_mean_size": null}, "TASK against HSE06": {"on_each_pair's_order": {"agree": 0, "disagree": 0, "too_close_to_tell": 10}, "mean_difference": 4.0, "mean_absolute_difference_as_percent_of_the_mean_size": null}}}, {"quantity": "the rise of the vertical absorption edge with electrons, at the undoped lattice, in eV", "methods_and_checks": ["Plane-wave PAW calculations in VASP 6.6.1 (our patched build) of ordered supercells with the undoped lattice, on r²SCAN's structures (with rVV10 in a layered host), with no spin–orbit coupling. Our own script unfolds their bands onto the host's. None of these functionals has the carriers' dynamical screening, which narrows a real doped crystal's gap, and only the hybrid has part of their exchange. The rise of the absorption edge, or of the Fermi level over the valence edge, missed our check: for 10 donors in oxides and GaN, HSE06's was always above the measured one, by a median of 0.24 eV, or 82%, and the meta-GGAs' by 0.23 to 0.29 eV. It had the right order in 39 of the 41 pairs of one lab's samples that differ by over 0.05 eV."], "agreement": {"margin": 0.03, "all methods": {"on_each_pair's_order": {"agree": 29, "disagree": 0, "too_close_to_tell": 3}}, "LAK against TASK": {"on_each_pair's_order": {"agree": 20, "disagree": 0, "too_close_to_tell": 1}, "mean_difference": 0.178, "mean_absolute_difference_as_percent_of_the_mean_size": 11.7}, "HSE06 against TASK": {"on_each_pair's_order": {"agree": 14, "disagree": 0, "too_close_to_tell": 1}, "mean_difference": 0.0198, "mean_absolute_difference_as_percent_of_the_mean_size": 2.4}, "r²SCAN against TASK": {"on_each_pair's_order": {"agree": 13, "disagree": 0, "too_close_to_tell": 2}, "mean_difference": 0.199, "mean_absolute_difference_as_percent_of_the_mean_size": 11.9}}}]}